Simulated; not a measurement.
{"formula": "Be2B", "space_group": "Fm-3m", "property": "relaxed structure and ground state", "method": {"name": "PBE0", "program": "dft", "in_general": "The crystal is relaxed with density functional theory in a plane-wave PAW code, using PBE0, a hybrid functional with a quarter of exact exchange, with spin. DFT starts from a learned potential's guess (PET-MAD or PET-OMat) where that lies near the starting structure, and from the starting structure too where the guess goes far. A few collinear magnetic orders are tried wherever a moment survives, and the relaxation keeps the starting symmetry unless such an order lowers it. All this is at 0 K, for perfectly ordered crystals, without zero-point energy, spin–orbit coupling, a Hubbard U or long-range dispersion forces. Here r²SCAN relaxes each crystal first and searches its magnetic orders. PBE0 then relaxes it again on a coarser k-mesh, and its energy is corrected to the usual mesh by the change that r²SCAN shows between the two. In HSE06, where we tested it, that leaves an error of about 2 meV per atom in an insulator, and up to 20 in a metal. Where both functionals give a crystal no moments and a gap of over 0.15 eV, and r²SCAN shows that the coarser mesh displaces its structure, that is corrected in the same way."}, "notes": ["PBE0 began from r²SCAN's result, and ran on a coarser k-mesh. Its energy is corrected to the usual mesh by the change that r²SCAN shows between the two, which in a metal leaves it uncertain by 5 to 20 meV per atom."], "values": {"volume_Å3_per_atom": 7.89, "density_g_per_cm3": 2.02, "formation_energy_eV_per_atom": 0.109, "band_gap_eV": 0.0, "magnetic_order": "none"}, "structure": {"cell": {"a": 4.558}, "sites": [["Be", "8c", 0.25, 0.25, 0.25], ["B", "4a", 0, 0, 0]], "relaxed_in": "PBE0", "starting_structure": "a measured one from the Crystallography Open Database", "before_relaxation": {"space_group": "Fm-3m", "cell": {"a": 4.67}, "sites": [["Be", "8c", 0.25, 0.25, 0.25], ["B", "4a", 0, 0, 0]]}}, "measured": ["Measured at an unlisted temperature: a = 4.670 Å (Wyckoff, Crystal Structures, volume 1, 1963; COD 9009052). The relaxed volume is 7.0% smaller."], "notes_on_the_results": {"notes": ["Relaxed Be₂B: space group Fm-3m, 3 atoms in the primitive cell, 7.89 Å³ per atom, 2.02 g/cm³", "Neighbours: Be has 4 B at 1.97 Å and 6 Be at 2.28 Å [BeB₄ tetrahedron]. B has 8 Be at 1.97 Å [BBe₈ cube].", "Formation energy: 0.109 eV per atom, from hcp Be (space group P6_3/mmc) and α-rhombohedral B (space group R-3m).", "Magnetism: no moments.", "r²SCAN had relaxed the crystal to 7.96 Å³ per atom.", "Band gap (PBE0): none, so it is a metal."]}, "run_times": {"this_calculation": ["r²SCAN single point, 5 runs (3 atoms): from 1 s (11×11×11 k-mesh, light settings) to 2 s (21×21×21 k-mesh) on 4 vCPUs, summing to 8 s.", "r²SCAN relaxation, 2 runs (3 atoms, 4 steps): 3 s (12×12×12 k-mesh) and 4 s (21×21×21 k-mesh) on 4 vCPUs.", "PBE0 relaxation (3 atoms, 10×10×10 k-mesh, 4 steps): 19 s on 16 vCPUs (Intel Xeon).", "Together these used 6.1 vCPU-minutes."]}}